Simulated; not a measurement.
{"material": "HfSSe on WTeSe", "family": "stacked monolayers of transition-metal dichalcogenides", "design": {"first": "WTeSe", "second": "HfSSe"}, "what": "The band offsets of one monolayer on another. The barrier for an electron is the second sheet's conduction edge less the first's, and for a hole the first's valence edge less the second's. Where a sheet's two faces are of different elements, the one named last faces the other sheet. A polar sheet's free structure may be given either way up. No sheet's stability was tested. Structures are Cartesian, in Å.", "method": "Each free sheet is relaxed in r²SCAN+rVV10 within its structure type, after a rough relaxation in PBEsol. Its band edges against the vacuum are HSE06's, with r²SCAN's shift by spin–orbit coupling. A slightly strained common cell, relaxed in r²SCAN+rVV10, adds the dipole that joining makes. It stands for a twisted or incommensurate stack, on which the spacing and binding depend. The sheets' mixing of states and screening of each other are left out, as are excitons, and an alloy is one ordered cell. All is in VASP, without spin polarisation.", "check_against_measurements": {"summary": "Five measured barriers for electrons, all between dichalcogenides of Mo, W or Pt, were missed by 0.07 eV on average, and the difference between two that share a sheet by 0.13 eV, against 0.29 for predicting no change. Three are differences of excitons' energies that neglect their binding, so are probably too small (Baranowski 2017, Catanzaro 2023, Zhao 2024), one is converted from a valence offset (Li 2021, with Goryca 2019's gaps), and the only one from tunnelling spectra was missed by 0.26 eV (Zhang 2025). No polar sheet, no sheet of Zr, Hf or Pd, and no gap or binding energy was checked.", "properties": {"barrier for electrons": {"bar": "missed, with only five measured junctions and four independent changes, where it asks for six of each (their error in a change was 0.13 eV, against 0.29 for predicting none)", "least_change_taken_as_resolved": "0.3 eV"}}, "failed": {"barrier for holes": "an error in a change of 1.12 eV, against a bar of 0.35 and 1.07 for predicting no change, mostly through three doubtful measurements among nine"}}, "first": {"name": "WTeSe", "formula": "WTeSe", "structure_type": "trigonal prisms, like MoS₂", "edges_against_the_facing_vacuum_eV": {"r2SCAN": {"valence": -5.487, "conduction": -4.011}, "HSE06": {"valence": -5.675, "conduction": -3.876}, "HSE06_with_spin_orbit_shift": {"valence": -5.42, "conduction": -3.926}}, "edges_in_this_cell's_zone": ["K", "K"], "gap_eV": 1.493, "least_direct_gap_eV": 1.493, "vacuum_rise_from_far_to_facing_side_eV": 0.772, "before_relaxing": {"symbols": ["Se", "W", "Te"], "cell": [[3.3667, 0.0, 0.0], [-1.68335, 2.915648, 0.0], [0.0, 0.0, 17.626594]], "positions": [[-0.0, 1.943765, 7.0], [0.0, 0.0, 8.681272], [-0.0, 1.943765, 10.626594]]}, "relaxed": {"symbols": ["Se", "W", "Te"], "cell": [[3.420132, 0.0, 0.0], [-1.710066, 2.961921, 0.0], [0.0, 0.0, 17.471381]], "positions": [[-0.0, 1.974614, 7.0], [-0.0, 0.0, 8.614194], [-0.0, 1.974614, 10.471381]]}}, "second": {"name": "HfSSe", "formula": "HfSeS", "structure_type": "octahedra, like CdI₂", "edges_against_the_facing_vacuum_eV": {"r2SCAN": {"valence": -6.143, "conduction": -4.984}, "HSE06": {"valence": -6.394, "conduction": -4.838}, "HSE06_with_spin_orbit_shift": {"valence": -6.246, "conduction": -4.835}}, "edges_in_this_cell's_zone": ["Γ", "M"], "gap_eV": 1.411, "least_direct_gap_eV": 2.289, "vacuum_rise_from_far_to_facing_side_eV": 0.069, "before_relaxing": {"symbols": ["S", "Hf", "Se"], "cell": [[3.6465, 0.0, 0.0], [-1.82325, 3.157962, 0.0], [0.0, 0.0, 17.129279]], "positions": [[-0.0, 2.105308, 7.0], [0.0, 0.0, 8.438812], [1.82325, 1.052654, 10.129279]]}, "relaxed": {"symbols": ["S", "Hf", "Se"], "cell": [[3.689182, 0.0, 0.0], [-1.844591, 3.194925, 0.0], [0.0, 0.0, 16.992775]], "positions": [[-0.0, 2.12995, 7.0], [-0.0, 0.0, 8.385896], [1.844591, 1.064975, 9.992775]]}}, "alignment": "type II, with electrons in HfSSe and holes in WTeSe, 0.65 eV apart", "barriers_from_first_into_second_eV": {"electron": -0.846, "hole": 0.764}, "stack": {"principal_strains": [[-0.0051, -0.0051], [0.0051, 0.0051]], "spacing_A": 3.474, "rigid_binding_meV_per_A2": 15.74, "rise_of_second_sheet_by_the_dipole_eV": 0.063, "before_relaxing": {"symbols": ["Se", "W", "Te", "Se", "W", "Te", "Se", "W", "Te", "Se", "W", "Te", "Se", "W", "Te", "Se", "W", "Te", "Se", "W", "Te", "Se", "W", "Te", "Se", "W", "Te", "Se", "W", "Te", "Se", "W", "Te", "Se", "W", "Te", "Se", "W", "Te", "Se", "W", "Te", "Se", "W", "Te", "Se", "W", "Te", "Se", "W", "Te", "Se", "W", "Te", "Se", "W", "Te", "S", "Hf", "Se", "S", "Hf", "Se", "S", "Hf", "Se", "S", "Hf", "Se", "S", "Hf", "Se", "S", "Hf", "Se", "S", "Hf", "Se", "S", "Hf", "Se", "S", "Hf", "Se", "S", "Hf", "Se", "S", "Hf", "Se", "S", "Hf", "Se", "S", "Hf", "Se", "S", "Hf", "Se", "S", "Hf", "Se", "S", "Hf", "Se"], "cell": [[14.832561, 0.0, 0.0], [-7.41628, 12.845375, 0.0], [0.0, 0.0, 23.740156]], "positions": [[9.758264, 1.126787, 10.471381], [11.709916, 1.352145, 8.857187], [9.758264, 1.126787, 7.0], [9.367933, 4.507149, 10.471381], [11.319586, 4.732507, 8.857187], [9.367933, 4.507149, 7.0], [6.635619, 2.478932, 10.471381], [8.587272, 2.704289, 8.857187], [6.635619, 2.478932, 7.0], [3.903305, 0.450715, 10.471381], [5.854958, 0.676072, 8.857187], [3.903305, 0.450715, 7.0], [6.245289, 5.859294, 10.471381], [8.196942, 6.084651, 8.857187], [6.245289, 5.859294, 7.0], [3.512975, 3.831077, 10.471381], [5.464628, 4.056434, 8.857187], [3.512975, 3.831077, 7.0], [0.780661, 1.80286, 10.471381], [2.732314, 2.028217, 8.857187], [0.780661, 1.80286, 7.0], [5.464628, 12.620018, 10.471381], [0.0, 0.0, 8.857187], [5.464628, 12.620018, 7.0], [5.854959, 9.239656, 10.471381], [7.806611, 9.465013, 8.857187], [5.854959, 9.239656, 7.0], [3.122645, 7.211439, 10.471381], [5.074297, 7.436796, 8.857187], [3.122645, 7.211439, 7.0], [0.390331, 5.183222, 10.471381], [2.341983, 5.408579, 8.857187], [0.390331, 5.183222, 7.0], [12.490578, 3.155004, 10.471381], [-0.39033, 3.380362, 8.857187], [12.490578, 3.155004, 7.0], [2.732314, 10.591801, 10.471381], [4.683967, 10.817158, 8.857187], [2.732314, 10.591801, 7.0], [0.0, 8.563583, 10.471381], [1.951653, 8.788941, 8.857187], [0.0, 8.563583, 7.0], [-2.732314, 6.535366, 10.471381], [-0.780661, 6.760724, 8.857187], [-2.732314, 6.535366, 7.0], [-0.39033, 11.943945, 10.471381], [1.561323, 12.169303, 8.857187], [-0.39033, 11.943945, 7.0], [-3.122644, 9.915728, 10.471381], [-1.170991, 10.141086, 8.857187], [-3.122644, 9.915728, 7.0], [8.977603, 7.887511, 10.471381], [-3.903305, 8.112868, 8.857187], [8.977603, 7.887511, 7.0], [-6.245288, 11.267873, 10.471381], [-4.293636, 11.49323, 8.857187], [-6.245288, 11.267873, 7.0], [-3.39814, 8.733583, 16.740156], [-5.25221, 9.804031, 15.35426], [9.580351, 7.663135, 13.747381], [0.31, 8.733583, 16.740156], [-1.54407, 9.804031, 15.35426], [-1.54407, 7.663135, 13.747381], [4.01814, 8.733583, 16.740156], [2.16407, 9.804031, 15.35426], [2.16407, 7.663135, 13.747381], [7.726281, 8.733583, 16.740156], [5.872211, 9.804031, 15.35426], [5.872211, 7.663135, 13.747381], [-1.54407, 5.52224, 16.740156], [-3.39814, 6.592688, 15.35426], [11.434421, 4.451792, 13.747381], [2.16407, 5.52224, 16.740156], [0.31, 6.592688, 15.35426], [0.31, 4.451792, 13.747381], [5.87221, 5.52224, 16.740156], [4.01814, 6.592688, 15.35426], [4.01814, 4.451792, 13.747381], [9.580351, 5.52224, 16.740156], [7.726281, 6.592688, 15.35426], [7.726281, 4.451792, 13.747381], [0.31, 2.310896, 16.740156], [-1.54407, 3.381344, 15.35426], [13.288491, 1.240448, 13.747381], [4.01814, 2.310896, 16.740156], [2.16407, 3.381344, 15.35426], [2.16407, 1.240448, 13.747381], [7.72628, 2.310896, 16.740156], [5.87221, 3.381344, 15.35426], [5.87221, 1.240448, 13.747381], [11.434421, 2.310896, 16.740156], [9.580351, 3.381344, 15.35426], [9.58035, 1.240448, 13.747381], [-5.25221, 11.944927, 16.740156], [0.31, 0.17, 15.35426], [7.726281, 10.874479, 13.747381], [-1.54407, 11.944927, 16.740156], [4.01814, 0.17, 15.35426], [-3.39814, 10.874479, 13.747381], [2.164071, 11.944927, 16.740156], [7.72628, 0.17, 15.35426], [0.31, 10.874479, 13.747381], [5.872211, 11.944927, 16.740156], [11.434421, 0.17, 15.35426], [4.018141, 10.874479, 13.747381]]}, "relaxed": {"symbols": ["Se", "W", "Te", "Se", "W", "Te", "Se", "W", "Te", "Se", "W", "Te", "Se", "W", "Te", "Se", "W", "Te", "Se", "W", "Te", "Se", "W", "Te", "Se", "W", "Te", "Se", "W", "Te", "Se", "W", "Te", "Se", "W", "Te", "Se", "W", "Te", "Se", "W", "Te", "Se", "W", "Te", "Se", "W", "Te", "Se", "W", "Te", "Se", "W", "Te", "Se", "W", "Te", "S", "Hf", "Se", "S", "Hf", "Se", "S", "Hf", "Se", "S", "Hf", "Se", "S", "Hf", "Se", "S", "Hf", "Se", "S", "Hf", "Se", "S", "Hf", "Se", "S", "Hf", "Se", "S", "Hf", "Se", "S", "Hf", "Se", "S", "Hf", "Se", "S", "Hf", "Se", "S", "Hf", "Se", "S", "Hf", "Se", "S", "Hf", "Se"], "cell": [[14.832561, 0.0, 0.0], [-7.41628, 12.845375, 0.0], [0.0, 0.0, 23.940258]], "positions": [[9.760467, 1.126067, 10.475387], [11.711912, 1.352113, 8.864249], [9.758355, 1.126756, 7.000088], [9.370252, 4.507377, 10.488818], [11.320342, 4.732333, 8.865427], [9.367892, 4.507055, 7.000498], [6.636886, 2.48036, 10.487778], [8.587345, 2.705498, 8.864692], [6.63571, 2.479067, 7.000431], [3.903938, 0.449964, 10.490036], [5.854602, 0.676791, 8.865326], [3.903546, 0.450584, 7.000163], [6.2446, 5.858571, 10.489853], [8.196218, 6.0836, 8.865582], [6.245457, 5.859184, 7.000717], [3.510175, 3.82665, 10.480399], [5.464952, 4.056282, 8.865581], [3.513017, 3.831013, 7.000396], [0.778718, 1.804889, 10.488692], [2.731579, 2.026128, 8.864514], [0.780736, 1.802552, 7.000436], [5.463568, 12.616737, 10.488745], [-0.000159, 0.000308, 8.866354], [5.46488, 12.620221, 7.000412], [5.854378, 9.242378, 10.488798], [7.805404, 9.466494, 8.863769], [5.854918, 9.239536, 7.000136], [3.126924, 7.210132, 10.48424], [5.075366, 7.437158, 8.865423], [3.12255, 7.21133, 7.000073], [0.390496, 5.187265, 10.479898], [2.342896, 5.408575, 8.863711], [0.390392, 5.183141, 7.000027], [12.491582, 3.154678, 10.489085], [-0.39037, 3.380684, 8.864718], [12.490695, 3.155078, 7.000246], [2.729675, 10.590661, 10.486137], [4.683189, 10.817053, 8.864861], [2.732377, 10.591751, 7.000384], [0.001522, 8.564004, 10.490379], [1.951634, 8.788218, 8.865416], [4.7e-05, 8.563604, 7.000479], [-2.733926, 6.533556, 10.489034], [-0.781479, 6.762295, 8.865175], [-2.732172, 6.535555, 7.000296], [-0.392786, 11.947383, 10.486565], [1.560194, 12.168863, 8.864076], [-0.390144, 11.943709, 7.000311], [-3.121749, 9.911778, 10.48293], [-1.170068, 10.140889, 8.865819], [-3.122567, 9.915696, 7.000296], [8.97364, 7.889483, 10.478714], [-3.903677, 8.111279, 8.864274], [8.977581, 7.887454, 7.000318], [-6.240755, 11.269152, 10.483123], [-4.292146, 11.49305, 8.864234], [-6.245453, 11.267912, 7.0], [-3.397511, 8.734318, 16.939323], [-5.252108, 9.803896, 15.558013], [9.583823, 7.661974, 13.965602], [0.309088, 8.733578, 16.940258], [-1.543913, 9.803827, 15.557648], [-1.54354, 7.663814, 13.956542], [4.018144, 8.733642, 16.939236], [2.163514, 9.803516, 15.558808], [2.160739, 7.664987, 13.960668], [7.725834, 8.733436, 16.939217], [5.871994, 9.804547, 15.559813], [5.871836, 7.661977, 13.956603], [-1.544719, 5.522779, 16.939302], [-3.398803, 6.592383, 15.55963], [11.433713, 4.452886, 13.955649], [2.163923, 5.522807, 16.938784], [0.309972, 6.5932, 15.558181], [0.309592, 4.447791, 13.964658], [5.872948, 5.522938, 16.94005], [4.018723, 6.592202, 15.558741], [4.020832, 4.45495, 13.963708], [9.579971, 5.521319, 16.939664], [7.726004, 6.592583, 15.557766], [7.724981, 4.451725, 13.955956], [0.310122, 2.310048, 16.939947], [-1.543799, 3.381409, 15.559147], [13.289275, 1.241984, 13.956547], [4.017912, 2.310832, 16.939286], [2.163363, 3.381046, 15.558266], [2.165384, 1.240297, 13.957028], [7.72477, 2.311563, 16.939568], [5.871925, 3.381595, 15.558262], [5.871499, 1.238434, 13.956784], [11.435276, 2.311742, 16.939296], [9.580596, 3.380998, 15.55857], [9.579062, 1.241302, 13.969278], [-5.252829, 11.945162, 16.939457], [0.309808, 0.169929, 15.557491], [7.722874, 10.873018, 13.961925], [-1.543489, 11.945228, 16.939473], [4.018233, 0.169691, 15.560221], [-3.399366, 10.878059, 13.961351], [2.164052, 11.944131, 16.939215], [7.726114, 0.170543, 15.558446], [0.311702, 10.872017, 13.958339], [5.871672, 11.945825, 16.939883], [11.434145, 0.169608, 15.558144], [4.021257, 10.875118, 13.957956]]}}, "run_times": ["r²SCAN+rVV10 relaxation of a free sheet in VASP, on 9×9 k-points, 2 runs (3 atoms): 325 to 1,118 s each on 16 vCPUs (AMD EPYC, Intel Xeon).", "r²SCAN and HSE06 bands of a free sheet in VASP, on 18×18 k-points (3 atoms): 241 s on 16 vCPUs (Intel Xeon).", "r²SCAN bands of a free sheet with spin–orbit coupling in VASP, on 36×36 k-points (3 atoms): 333 s on 16 vCPUs (AMD EPYC).", "r²SCAN and HSE06 bands of a free sheet in VASP, on 12×12 k-points (3 atoms): 145 s on 16 vCPUs (Intel Xeon).", "r²SCAN bands of a free sheet with spin–orbit coupling in VASP, on 24×24 k-points (3 atoms): 318 s on 16 vCPUs (Intel Xeon).", "r²SCAN+rVV10 search for the stack's spacing in VASP, on 2×2 k-points (105 atoms): 4,626 s on 60 vCPUs (AMD EPYC).", "r²SCAN+rVV10 relaxation of the stack in VASP, on 2×2 k-points (105 atoms): 6,603 s on 60 vCPUs (AMD EPYC).", "r²SCAN+rVV10 energy and dipole of the stack in VASP, on 2×2 k-points (105 atoms): 1,932 s on 60 vCPUs (AMD EPYC).", "r²SCAN+rVV10 energy and dipole of the stack's lower sheet in VASP, on 2×2 k-points (57 atoms): 1,379 s on 60 vCPUs (AMD EPYC).", "r²SCAN+rVV10 energy and dipole of the stack's upper sheet in VASP, on 2×2 k-points (48 atoms): 1,153 s on 60 vCPUs (AMD EPYC)."]}